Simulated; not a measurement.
{"material": "Pmc2₁ AlGaN₂(100) on P6₃/mmc Ru(10-11)", "what": "A dielectric film's permittivity, and the inverse capacitance of its ideal interface, calculated in r²SCAN+rVV10", "check_against_measurements": "The interface capacitance from this method failed its check against measurements, so it is only an ideal, abrupt interface's and shouldn't be taken for a real device's. On six measured capacitors it did worse than guessing, being about 60 m²/F too low for two of amorphous Al₂O₃, for which sapphire stood in, and from 7 too low to 9 too high for the others. The permittivities were far better than guessing, but also missed the bars that were set beforehand: the static one through a few crystals with soft modes, and the electronic one narrowly.", "cell": {"method": "Both lattices are from r²SCAN+rVV10 in VASP, and the electrode is strained to fit the film. This is the pair's smallest fit, whose faces needn't be those that would grow. The learned potential PET-MAD, with D3's dispersion, relaxed 32 placings and chose the endings and how the two lie. r²SCAN+rVV10 in our DFT code then relaxed the stack to 0.01 eV/Å, within any symmetry that it nearly had, and with the electrode's last 3 Å held where that potential left it. The DFT runs have no spin. It wasn't searched for unstable modes, and nothing tests whether the two would react.", "film": {"bulk_lattice_lengths_A": [3.141, 5.435, 5.088], "atoms": 112, "thickness_between_outer_atoms_A": 20.5, "plane_at_the_interface_before_relaxing": "4 Ga and 4 N"}, "electrode": {"bulk_lattice_lengths_A": [2.699, 2.699, 4.267], "atoms": 40, "thickness_between_outer_atoms_A": 8.3, "plane_at_the_interface_before_relaxing": "8 Ru", "strain_in_the_plane": "+4.6% and +0.7%"}, "shortest_distance_across": "2.05 Å, from the electrode's Ru to the film's N"}, "warnings": ["The film is one ordered cell that stands in for an alloy, and its face is named on that cell's axes."], "definitions": "The permittivity is along the film's normal. For a film of thickness t, 1/C per area is t/(ε ε₀) plus this one interface's inverse capacitance, and a capacitor's other interface adds its own. t counts from where the film would begin if all its atoms had the density of its middle, and each Å by which that plane is moved into the film adds 11.29/ε m²/F. A negative value only means that the film acts thinner than t. The added oxide thickness is the same quantity in Å of SiO₂. The electrode's imperfect screening is included. A small part of that, the Fermi level's rise within its bands, was worked out from its levels outside the program. Here t counts from 0.98 Å above the electrode's highest atom. Our DFT code's own output counts t from the input's dielectric_boundary, midway between the two sides, and lacks that small part, so it prints another value.", "with_relaxed_ions": {"method": "r²SCAN+rVV10, on 5×3 k-points with 0.15 eV of Gaussian smearing. A charged sheet over the film draws in 3×10¹² electrons per cm², and the values come from a straight line through the potential's change in the film. The ions relax in its field, at 0 K, with the film free along its normal and in shear but clamped in its plane. Constant forces cancel those that the first relaxation left.", "program": "Our DFT code (PAW, 500 eV)", "known_error": "The permittivity was a median of 4% from measurements at room temperature, on 39 crystals, but four of the five measured above 30 came out 18 to 110% too high. The inverse capacitance failed its check, and in trials on about 40 stacks a thicker film, a tighter relaxation or an electrode's finer k-mesh moved it by up to 0.8 m²/F, but for one that then fell into another structure.", "errors_from_the_lines_bend_and_any_leak_alone": {"permittivity": 0.04, "inverse_capacitance_m2_per_F": 0.07}, "static_permittivity": 8.76, "inverse_interface_capacitance_m2_per_F": -1.2, "added_oxide_thickness_A": -0.4}, "with_frozen_ions": {"method": "r²SCAN+rVV10, on 5×3 k-points with 0.15 eV of Gaussian smearing. A charged sheet over the film draws in 3×10¹² electrons per cm², and the values come from a straight line through the potential's change in the film. The ions are frozen.", "program": "Our DFT code (PAW, 500 eV)", "known_error": "The permittivity was 5% too high on average, against 36 measured crystals. This inverse capacitance wasn't compared with measurements. A k-mesh twice as fine moved it by up to 0.3 m²/F on ten electrodes. VASP repeated it within 0.5 on five of the six stacks that had a value in both codes.", "errors_from_the_lines_bend_and_any_leak_alone": {"permittivity": 0.03, "inverse_capacitance_m2_per_F": 0.2}, "electronic_permittivity": 4.76, "inverse_interface_capacitance_m2_per_F": -1.9, "added_oxide_thickness_A": -0.6}, "bulk_crystal": {"method": "The dielectric response of the film's bulk crystal in r²SCAN+rVV10, along the film's normal, at 0 K and in a fixed cell", "program": "our DFT code", "known_error": "Against measurements, the electronic value was 5% too high on average (41 crystals). The static one was a median of 5% off (43), but up to 60% too high where a mode is soft, and over three times too high in rutile.", "pressure_at_this_lattice_GPa": -0.4, "static_permittivity": 8.63, "electronic_permittivity": 4.74}, "structure": {"about": "As relaxed above. The first 112 atoms are the film's.", "cell_in_the_plane_A": [[0.0, 5.435], [-10.175, 0.0]], "symbols": "Al Al N N Ga Ga N N Al Al N N Ga Ga N N Al Al N N Ga Ga N N Al Al N N Ga Ga N N Al Al N N Ga Ga N N Al Al N N Ga Ga N N Al Al N N Ga Ga N N Al Al N N Ga Ga N N Al Al N N Ga Ga N N Al Al N N Ga Ga N N Al Al N N Ga Ga N N Al Al N N Ga Ga N N Al Al N N Ga Ga N N Al Al N N Ga Ga N N Ru Ru Ru Ru Ru Ru Ru Ru Ru Ru Ru Ru Ru Ru Ru Ru Ru Ru Ru Ru Ru Ru Ru Ru Ru Ru Ru Ru Ru Ru Ru Ru Ru Ru Ru Ru Ru Ru Ru Ru", "positions_A": "-2.69 3.47 36.29; -0.14 2.02 36.29; -4.45 3.62 36.50; -1.90 1.87 36.50; -10.21 4.56 34.98; -2.58 0.93 34.98; -1.99 4.52 34.92; -4.54 0.97 34.92; -2.58 3.64 33.33; -10.22 1.85 33.33; -4.48 3.62 33.36; -1.93 1.87 33.36; -10.22 4.55 31.78; -2.58 0.94 31.78; -2.00 4.52 31.77; -4.54 0.97 31.78; -2.58 3.64 30.21; -0.04 1.84 30.21; -4.47 3.61 30.21; -1.93 1.88 30.21; -0.04 4.55 28.64; -2.59 0.94 28.64; -2.00 4.52 28.64; -4.54 0.97 28.64; -2.58 3.65 27.07; -0.04 1.84 27.07; -4.47 3.61 27.07; -1.93 1.88 27.07; -0.04 4.55 25.50; -2.59 0.94 25.50; -2.00 4.52 25.50; -4.54 0.97 25.50; -2.58 3.65 23.93; -0.04 1.84 23.92; -4.47 3.61 23.93; -1.93 1.88 23.93; -0.04 4.54 22.36; -2.58 0.94 22.36; -2.00 4.52 22.35; -4.54 0.97 22.37; -2.58 3.65 20.78; -10.21 1.83 20.77; -4.47 3.62 20.80; -1.93 1.88 20.79; -0.05 4.53 19.22; -2.59 0.95 19.21; -2.01 4.53 19.20; -4.54 0.98 19.25; -2.60 3.67 17.62; -10.18 1.78 17.61; -4.47 3.62 17.69; -1.88 1.92 17.67; -0.15 4.17 16.03; -2.50 1.04 16.09; -2.02 4.57 16.07; -4.45 0.96 16.24; -7.77 3.47 36.29; -5.23 2.02 36.29; -9.54 3.62 36.50; -6.99 1.87 36.50; -5.12 4.56 34.98; -7.67 0.93 34.98; -7.08 4.52 34.92; -9.62 0.97 34.92; -7.67 3.64 33.33; -5.13 1.85 33.33; -9.57 3.62 33.36; -7.02 1.87 33.36; -5.13 4.55 31.78; -7.67 0.94 31.78; -7.09 4.52 31.78; -9.63 0.97 31.77; -7.67 3.64 30.21; -5.13 1.84 30.21; -9.56 3.61 30.21; -7.02 1.88 30.21; -5.13 4.55 28.64; -7.67 0.94 28.64; -7.09 4.52 28.64; -9.63 0.97 28.64; -7.67 3.64 27.07; -5.13 1.84 27.07; -9.56 3.61 27.07; -7.02 1.88 27.07; -5.13 4.55 25.50; -7.68 0.94 25.50; -7.09 4.52 25.50; -9.63 0.97 25.50; -7.67 3.64 23.93; -5.13 1.84 23.94; -9.56 3.61 23.93; -7.02 1.88 23.93; -5.13 4.55 22.37; -7.68 0.94 22.37; -7.09 4.52 22.36; -9.63 0.96 22.35; -7.67 3.64 20.79; -5.13 1.85 20.81; -9.56 3.60 20.79; -7.02 1.87 20.80; -5.13 4.57 19.24; -7.67 0.93 19.23; -7.09 4.51 19.22; -9.63 0.94 19.20; -7.68 3.63 17.64; -5.12 1.88 17.69; -9.56 3.56 17.68; -7.00 1.89 17.69; -5.17 4.60 16.17; -7.57 0.98 16.11; -7.07 4.51 16.14; -9.53 1.03 15.98; -6.60 2.45 6.00; -3.77 2.45 6.29; -5.42 1.09 7.90; -2.67 1.09 8.23; -4.21 2.44 9.93; -6.52 1.10 10.26; -2.95 1.07 11.95; -5.33 2.50 12.29; -6.93 1.15 13.76; -4.33 1.09 14.21; -1.51 3.81 6.00; -8.86 3.81 6.29; -0.33 2.45 7.90; -7.76 2.45 8.23; -9.31 3.82 9.94; -1.45 2.45 10.27; -8.07 2.50 11.94; -0.23 3.81 12.33; -1.86 2.40 13.92; -9.32 2.42 14.32; -6.60 5.17 6.00; -3.77 5.17 6.29; -5.42 3.81 7.90; -2.67 3.81 8.23; -4.21 5.17 9.94; -6.54 3.81 10.26; -2.93 3.82 11.89; -5.33 5.12 12.31; -6.97 3.88 14.06; -4.10 3.69 14.15; -1.51 1.09 6.00; -8.86 1.09 6.29; -0.33 5.17 7.90; -7.76 5.17 8.23; -9.29 1.10 9.94; -1.42 5.18 10.26; -8.04 5.15 11.92; -0.28 1.09 12.33; -1.86 5.10 13.95; -9.26 5.27 14.19"}, "run_times": ["structure search with the learned potential PET-MAD and D3 (152 atoms): 283 s on 16 vCPUs (Intel Xeon).", "r²SCAN+rVV10 relaxation of the stack in our DFT code (152 atoms): 496 s on 32 vCPUs (AMD EPYC).", "r²SCAN+rVV10 gating of the stack with frozen ions in our DFT code (152 atoms): 624 s on 32 vCPUs (AMD EPYC).", "r²SCAN+rVV10 gating of the stack with relaxed ions in our DFT code (152 atoms): 1,174 s on 60 vCPUs (AMD EPYC).", "r²SCAN+rVV10 dielectric response of the bulk crystal in our DFT code (8 atoms): 27 s on 16 vCPUs (AMD EPYC)."]}